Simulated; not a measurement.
{"formula": "Ba2Mg3F10", "space_group": "C2/m", "property": "point defect", "of": {"defect": "interstitial H"}, "method": {"name": "r²SCAN supercell at one k-point, searched from several starting structures in PBEsol, relaxed in VASP, given its energies by single points in our DFT code, corrected for its size, and set against HSE06's band edges", "program": "VASP 6.6.1 for the supercells' structures, with our DFT code for their energies, our DFT code for the band edges and the permittivity, and pydefect 0.10.1 for the correction", "known_error": "Hydrogen's levels were 0.07 eV from measured ones on average in eight semiconductors, though in wide gaps it came out deep where a shallow state is also seen; formation energies were 0.5 eV off for Schottky and Frenkel pairs, nearly all in halides, and a like calculation of neutral oxygen vacancies was 0.8 eV off. All those tests but the oxygen vacancies' had VASP's energies for the supercells, and not our DFT code's. The cells weren't relaxed again in our DFT code, which would usually change the energies only slightly."}, "notes": ["Charges from +1 to −1 were calculated, in a supercell of 60 atoms whose images lie 9.7 Å apart. There, at one mean-value k-point, away from Γ, VASP relaxed eleven defect structures with PBEsol, and then, with r²SCAN, the best at each charge that the defect held. A relaxation stops, often at its first step in the second functional, once it is predicted to gain under 4 meV more in the first or 8 meV in the second, and that gain is counted. One that runs out of steps may have up to 50 meV left. The size correction (after Kumagai and Oba) uses a static permittivity of 8.7 to 11.4 by axis.", "Only its likeliest places were calculated, so a lower one may have been missed. Only the nearest neighbours are listed, so longer bonds may be left out. HSE06 often makes so wide a gap too narrow, by a few tenths of an eV or, in the widest, by over 2 eV, so levels may lie further from one edge or both than is given, and one just inside the true gap may be missed. The edges' error also passes into the formation energies of charged states, and of those with a shallow or localised carrier.", "The remaining notes are on the crystal's structure and ground state.", "The gap of a halide in r²SCAN is typically 25 to 35% too narrow, by our tests."], "structure": {"cell": {"a": 18.487, "b": 5.931, "c": 7.783, "beta": 112}, "sites": [["Ba", "4i", 0.1143, 0, 0.7203], ["Ba", "4i", 0.2172, 0, 0.3154], ["Mg", "4g", 0, 0.2465, 0], ["Mg", "4i", 0.3227, 0, 0.984], ["Mg", "4i", 0.4262, 0, 0.5456], ["F", "4e", 0.25, 0.25, 0], ["F", "4h", 0, 0.2805, 0.5], ["F", "4i", 0.0168, 0, 0.1801], ["F", "4i", 0.2634, 0, 0.7195], ["F", "4i", 0.3664, 0, 0.2566], ["F", "4i", 0.4781, 0, 0.8179], ["F", "8j", 0.1107, 0.2473, 0.0263], ["F", "8j", 0.148, 0.262, 0.4736]], "relaxed_in": "r²SCAN", "starting_structure": "a calculated one from the Materials Project"}, "values": {"host_band_gap_eV": 9.49, "stable_charges": [1, -1], "transition_levels": [{"charges": "+1/-1", "above_valence_band_eV": 6.21, "below_conduction_band_eV": 3.27}], "formation_energy_with_fermi_level_at_valence_band_top_eV": {"+1": -3.62, "-1": 8.81}, "formation_energy_with_fermi_level_in_mid_gap_eV": 1.12, "growth_for_these_energies": {"favours_the_defect": "most", "chemical_potentials_from_elements_at_0_K_eV": {"H": -0.71}, "in_equilibrium_with": ["H₂ gas at 1000 K and 1 bar"]}}, "ground_state": {"method": "r²SCAN", "program": "our DFT code", "energy_above_hull_meV_per_atom": 0, "magnetic_order": "none"}, "notes_on_the_results": {"notes": ["Aligned by the mean electrostatic potential, HSE06's valence-band top lies 1.08 eV below r²SCAN's, and its conduction-band bottom 0.26 eV above r²SCAN's, whose gap is 8.15 eV with the supercell's settings. Unless it is said below, a deep level stays put while those edges move, so its depth changes by that edge's shift.", "The formation energies and levels are from single points in our DFT code with r²SCAN, at the same k-point, on the structures that VASP relaxed: the perfect cell's and the defect's at charges of +1, 0 and −1. The elements' energies are our DFT code's too, as the chemical potentials are. The structures, the spins and the orbitals that decide which states count are VASP's. So are r²SCAN's own gap and band edges above.", "The level (+1/−1) takes more than one electron at once (negative U), and there the charge 0 lies 1.17 eV higher.", "At a charge of +1, it has 2 F at 1.12 to 1.17 Å. At a charge of −1, it has 1 Mg at 1.84 Å and 2 Ba at 2.40 Å, and 2 F atoms have moved 0.7 Å away from it.", "With the Fermi level at the valence-band top, the formation energy is 3.76 eV at a charge of 0. By these runs that charge is never stable.", "H₂ is taken as no richer than at 1000 K and 1 bar, and all else is at 0 K. Steam and hydrogen's other gaseous compounds are counted only as solids at 0 K, so in a crystal that hydrogen reduces easily the true formation energy is higher. With the Fermi level less than 3.62 eV above the valence-band top, or less than 0.68 eV below the conduction-band bottom, its energy is below zero, so it would form until it had pushed the Fermi level back."]}, "run_times": {"this_property": ["Our DFT code, r²SCAN single point (30 atoms, 24 k-points): 8 s on 16 vCPUs (Intel Xeon).", "Our DFT code, r²SCAN single point, 4 runs (1 k-point): from 18 s (61 atoms, charged cell) to 38 s (61 atoms, spin-polarised) on 4 vCPUs (Intel Xeon), summing to 1.8 min.", "Our DFT code, HSE06 single point with band energies (30 atoms, 16 k-points, bands at 1 k-point): 2.1 min on 16 vCPUs (AMD EPYC).", "Our DFT code, r²SCAN single point with band energies (30 atoms, 48 k-points, bands at 4 k-points): 13 s on 16 vCPUs (AMD EPYC).", "Our DFT code, r²SCAN DFPT Γ-point phonons, permittivity and Born charges with their ground state (30 atoms, 24 k-points, further k-points of its own for the field's response): 5 s on one H100 GPU.", "pydefect, finite-size charge corrections, 11 runs: 2 to 3 s each on 4 vCPUs, summing to 25 s.", "Its runs, timed or not, include those on the perfect crystal, and any on an element, but not those behind its hull of competing phases."]}}